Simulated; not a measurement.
{"formula": "Na6ZnF12", "space_group": "R-3", "property": "relaxed structure and formation energy", "method": {"name": "r²SCAN", "program": "dft", "known_error": "On oxides and halides in our tests, it missed measured formation enthalpies by 0.07 eV per atom and volumes by 1% on average. Its competing phases and elements may have used any of our builds. Put on one zero, their energies agreed within 0.13 meV per atom in nine of ten, but about one magnetic run in fifty ended in another state."}, "notes": ["The hull is built from a list of measured and predicted phases of these elements, in the same method. Most of those were relaxed by a learned potential and then loosely by DFT, which in a few left the potential's cell as it was.", "The states at the Fermi level are averaged over about 0.1 eV.", "A label such as F1 counts that element's sites, in the structure's order.", "The formation energy is relative to bcc Na, hcp Zn and F₂ molecules.", "Our list of phases has no other structure of this formula, so none was compared.", "r²SCAN can give a metal moments that are too large, or that the real one lacks, and can choose the wrong order."], "caution": "Some of these results are doubtful; see the notes after them.", "structure": {"cell": {"a": 9.708, "c": 9.16}, "sites": [["Na", "18f", 0.0559, 0.4729, 0.3228], ["Zn", "3a", 0, 0, 0], ["F", "18f", 0.0471, 0.1882, 0.888], ["F", "18f", 0.0802, 0.25, 0.3936]], "relaxed_in": "r²SCAN", "before_relaxation": {"source": "a calculated one from the Alexandria database", "space_group": "R-3", "cell": {"a": 9.882, "c": 9.423}, "sites": [["Na", "18f", 0.0593, 0.4752, 0.3246], ["Zn", "3a", 0, 0, 0], ["F", "18f", 0.0463, 0.1893, 0.89], ["F", "18f", 0.0803, 0.2489, 0.3962]]}}, "values": {"formation_energy_eV_per_atom": -2.268, "energy_above_hull_meV_per_atom": 29, "cohesive_energy_eV_per_atom": 3.24, "band_gap_eV": 0.0, "states_at_fermi_level_per_eV_per_atom": 0.26, "unenhanced_sommerfeld_coefficient_mJ_per_K2_per_mol_of_atoms": 0.62, "density_g_per_cm3": 2.87, "volume_Å3_per_atom": 13.12, "magnetic_order": "ferromagnetic", "kind_of_order_is_decided_in_this_method": true, "net_moment_μB_per_formula_unit": 4.0, "dimensions_of_bonding": 3, "is_polar": false, "nearest_neighbours_Å": {"Zn–F": 1.94, "F–F": 1.98, "Na–F": 2.25}, "neighbours": {"Na": "7 F at 2.25 to 2.42 Å", "Zn": "6 F at 1.94 Å [ZnF₆ octahedron, angles 85 to 95°]", "F1": "1 Zn at 1.94 Å and 3 Na (1 at 2.25, 1 at 2.26 and 1 at 2.36 Å)", "F2": "1 F at 1.98 Å and 4 Na at 2.28 to 2.42 Å"}, "shortest_distances_of_other_pairs_Å": {"Na–Zn": 3.32, "Na–Na": 3.32}, "lowest_mixture_of_other_formulas": [{"formula": "Na3ZnF6", "space_group": "P2_1/c", "share_of_atoms": 0.526, "formation_energy_eV_per_atom": -2.579, "structure_is_from": "Alexandria"}, {"formula": "NaF", "space_group": "Fm-3m", "share_of_atoms": 0.316, "formation_energy_eV_per_atom": -2.951, "structure_is_from": "the Materials Project"}, {"formula": "F2", "space_group": "C2/c", "share_of_atoms": 0.158, "formation_energy_eV_per_atom": -0.048, "structure_is_from": "the Materials Project"}], "energy_above_that_mixture_meV_per_atom": 29}, "notes_on_the_results": {"notes": ["DFT reaches this structure both by itself and after a learned potential has taken the relaxation's first steps. No distortion of lower symmetry was looked for, except any that an order of spins or orbitals brings, so the crystal may be unstable against one.", "Through its 7 F, Na shares edges with 8 Na and 1 Zn, and corners with 2 Na and 1 Zn. Through its 6 F, Zn shares edges with 6 Na, and corners with 6 Na.", "Its largest moments lie on anions, and r²SCAN could have missed a gap that needs a distortion, or an order of the orbitals or charges.", "Its Fermi level lies about 0.2 eV above a gap of about 0.3 eV, with 1 electron between them for every 19 atoms. The crystal's carriers and moments are those of holes in its anions' p bands. A functional without exact exchange spreads such holes too far, and so can a hybrid on the same symmetric structure. A real crystal would probably trap them, on single anions or in bonds between two, and not be a magnetic metal."]}, "run_times": {"relaxation_and_ground_state": ["The learned potential PET-MAD, first guess at the structure, which DFT may not use (19 atoms): 21 s on 4 vCPUs (AMD EPYC).", "r²SCAN single point, 3 runs (19 atoms): from 16 s to 23 s (both of those: 54 k-points, spin-polarised) on 4 vCPUs (Intel Xeon), summing to 58 s.", "r²SCAN single point, 10 runs (spin-polarised): from 5 s (19 atoms, 100 k-points, light settings) to 2.0 min (76 atoms, 32 k-points, light settings) on 16 vCPUs (Intel Xeon), summing to 6.0 min.", "r²SCAN relaxation, 3 runs (spin-polarised): from 16 s (19 atoms, 4×4×4 k-mesh, 6 steps) to 36 s (38 atoms, 80 k-points, 5 steps) on 16 vCPUs (Intel Xeon), summing to 80 s.", "r²SCAN single point with band energies, 2 runs (19 atoms, 325 k-points, spin-polarised): 19 s (bands at 10 k-points) and 30 s (bands at 178 k-points) on 16 vCPUs (Intel Xeon).", "Together these used 2.3 vCPU-hours."]}}